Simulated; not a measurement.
{"formula": "Y3Se4", "space_group": "C2/m", "property": "optical response and colour of a metal", "method": {"name": "r²SCAN+rVV10", "program": "dft", "known_error": "In our tests on 21 metals, its reflectance near 633 nm missed the measured one by 4 percentage points in the median, but by 19 to 28 in copper, TiN and AuAl₂, and in an earlier test by 38 in VN."}, "notes": ["The spectrum is that of independent particles, without local fields or spin–orbit coupling. The free electrons' damping isn't calculated, but taken as 0.1 eV. The transitions between bands are smeared by 0.1 eV, and their lifetimes, which would smooth peaks and dips, are left out.", "A reflectance is a flat surface's at normal incidence, and the colour is that of its mirror reflection in daylight. They and ε are means over polarisations. The film is free-standing and has that mean ε, and the sunlight is AM1.5G. The sphere is far smaller than the wavelength, and a value for a range is a mean over photon energy. The dip is the lowest clear local minimum from 390 to 750 nm, and its place is only rough.", "The lowest plasmon is taken as the first energy at which ε₁ rises through zero with an ε₂ under 2, or under 5 if that zero is sharp. The strongest peak of energy loss can lie far higher. Over 8 eV ε₁ often grazes zero, so the plasmon can be many eV wide, and another zero could have counted. Its energy hasn't been tested against measurement."], "caution": "The crystal's structure or ground state is in some doubt; see the notes after the results.", "values": {"unscreened_plasma_energy_of_free_electrons_eV": 2.12, "least_unscreened_plasma_energy_over_polarisations_eV": 0.81, "polarisation_of_plasmon_and_onset": "in the direction in which the crystal conducts best", "lowest_plasmon_eV": 16.42, "interband_onset_eV": 0.34, "reflectance_percent": {"450 nm": 21, "550 nm": 15, "633 nm": 11, "650 nm": 11}, "permittivity_at_633_nm": {"ε1": 3.6, "ε2": 1.2}, "dip_in_reflectance": {"wavelength_nm": 650, "reflectance_percent": 11}, "interband_ε2": {"0.5 eV": 11, "0.75 eV": 12, "1 eV": 5.8, "1.25 eV": 4.2, "1.5 eV": 3.1, "2 eV": 1.0, "3 eV": 2.1, "5 eV": 6.8}, "colour_CIELAB": {"L*": 45, "a*": -2, "b*": -13, "C*": 13}, "sunlight_absorbed_by_an_opaque_piece_percent": 76, "daylight_through_a_10_nm_film_percent": 87, "width_of_hyperbolic_range_eV": 0.24, "absorption_of_a_small_sphere_in_water_um2_per_um3": {"400 to 700 nm": 3.9, "700 to 1350 nm": 12}, "mean_interband_ε2_from_800_to_2500_nm": 7.5}, "structure": {"cell": {"a": 14.927, "b": 4.072, "c": 7.099, "beta": 116.54}, "sites": [["Y", "2a", 0, 0, 0], ["Y", "4i", 0.2675, 0, 0.2775], ["Se", "4i", 0.1215, 0, 0.4428], ["Se", "4i", 0.3645, 0, 0.0086]], "relaxed_in": "r²SCAN+rVV10", "starting_structure": "a calculated one from the Alexandria database"}, "ground_state": {"method": "r²SCAN+rVV10", "program": "dft", "energy_above_hull_meV_per_atom": 58, "magnetic_order": "none"}, "notes_on_the_results": {"notes": ["The free electrons' plasma energy is 2.12 eV (2.9 along b, 2.1 at 6° from c and 0.8 nearly perpendicular to the bc plane). The plasmon is given for light polarised in the direction in which the crystal conducts best. That polarisation's ε₁ first rises through zero at 0.96 eV, but with an ε₂ of 5.1 that is too damped to count as a plasmon. The lowest zero that is sharp, or has little loss, is the plasmon at 16.42 eV.", "Up to 8 eV, the mean ε₂ of the transitions between bands has local peaks of 17 at 0.6 eV and 8.1 at 6.2 eV. For light polarised in the direction in which the crystal conducts best, the ε₂ of the transitions between bands first reaches 1 at 0.34 eV. A clear window, in which it stays under 1 just above the plasmon, is looked for only where the plasmon lies under 5 eV.", "At 633 nm, depending on the polarisation, the reflectance runs from 9 to 14%, a contrast of 5 points.", "Between 0.5 and 5 eV, a small sphere of it in water absorbs with its most prominent peak at 1.24 eV, where its cross-section for each volume is 14 μm² per μm³ and ε is −1.4 + 4.9i for the polarisation that absorbs most. By 5 eV that cross-section has risen further, to 31. The sphere's plasmon needs ε₁ near −3.5 and a small ε₂.", "From 0.3 eV, the lowest energy that is looked at, to 0.54 eV the crystal is hyperbolic: ε₁ is negative for one polarisation and positive for another, and in both larger in size than ε₂. The loss matters least at 0.37 eV, where ε is −46 + 17i along b and 32 + 8.7i perpendicular to the bc plane. Its upper end is set by the positive ε₁, and just beyond it ε is 33 + 35i perpendicular to the bc plane.", "The remaining notes are on the crystal's structure and ground state.", "The crystal lies 58 meV per atom above another structure of this formula, one built by analogy with a form of Y₃Se₂S₂, in space group C2/m too but with its atoms arranged differently."]}, "run_times": {"this_property": ["r²SCAN+rVV10 single point with independent-particle optics (7 atoms, 324 k-points, 162-point k-mesh for the optics, 118 bands, k·p interpolation between the k-points): 15 s on 16 vCPUs (AMD EPYC)."]}}